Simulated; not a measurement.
{"title": "Os dissolved in HfB₂", "series": ["Guests in HfB₂, between the sites", "Guests in HfB₂, on the B site", "Guests in HfB₂, on the Hf site", "Os in conducting borides, oxides and phosphides, between the sites", "Os in conducting borides, oxides and phosphides, on a metal's site", "Os in conducting borides, oxides and phosphides, on a non-metal's site"], "method": "Plane-wave PAW DFT in our DFT code, in a neutral periodic cell of the ideal crystal, of fixed size, at 0 K, with no zero-point energy or spin–orbit coupling. The learned potential PET-OMat-S 1.0 proposed starting structures, and gives none of the values. r²SCAN relaxed them with quicker settings: a 2×2×2 k-mesh, a smearing of 0.2 eV, coarser grids, larger cores for a host's late metals, and plane waves that fade out around 390 eV. r²SCAN's energies are single points at those structures, on a 5×5×5 mesh (interpolated from a coarser one) with that cutoff at 570 eV and a search for lower electronic and magnetic states, and are extrapolated from a smearing of 0.1 eV to none. PBEsol, RPBE and optB86b-vdW gave single points on the coarse mesh, with spin only where r²SCAN has moments and with those structures stretched to each one's own lattice, and take r²SCAN's correction for the mesh.", "definitions": "A solution energy is that of putting one guest atom in the crystal, and is positive where that costs energy. The guest comes from hexagonal close-packed Os. A removed host atom goes to a reservoir at either of two limits. Each is where the host meets that pure element (hexagonal close-packed Hf; α-rhombohedral B) or, if that comes first, where the other element's vacancies cost nothing. Each method has its own limits, which are named as in r²SCAN. These are outer bounds, which ignore antisites, the host's other compounds and any that the guest would form. A relaxation volume is by how much the defect would swell the crystal at a fixed shape (which the bulk modulus also assumes), from the cell's pressure. The strain energy is roughly what that swelling would take off the solution energy, and hasn't been taken off. A route's highest saddle includes the making of any vacancy, and so is its activation energy in equilibrium, along its easiest direction. Routes and sites that aren't listed aren't compared, and may be lower.", "known_errors": "These solution energies haven't been checked against measurements. Interstitials' barriers in compounds haven't been checked against measurements. In compounds, activation energies were on average 51% off the measured ones, and 9 of 10 were too high. That misses our mark for the values. In tests, a final mesh 1.6 times as dense moved 9 solution energies by 0.03 eV on average (0.9% of their size, and 0.06 eV at most). Cells of twice the size moved 15 solution energies by 0.05 eV on average (1.4% of their size, and 0.19 eV at most). VASP in our DFT code's place moved 9 solution energies by 0.01 eV on average (0.3% of their size, and 0.03 eV at most).", "doubts": ["Some of these results are doubtful; see the notes after them."], "host": {"name": "HfB₂", "structure": "AlB₂ type", "space_group": "P6/mmm (191)", "r²SCAN lattice constants, Å": [3.137, 3.137, 3.479], "r²SCAN bulk modulus, GPa": 258, "supercell": "192 sites, at least 12.55 Å from their images", "formation energy, eV per atom": {"r²SCAN": -1.07, "PBEsol": -1.08, "RPBE": -0.98, "optB86b-vdW": -1.04}, "r²SCAN mean Bader charges, e": {"Hf": 1.7, "B": -0.85}, "r²SCAN chemical potentials, in eV from the pure elements'": {"Hf-rich": {"Hf": 0.0, "B": -1.6}, "B-rich": {"Hf": -3.21, "B": 0.0}}}, "sites": {"on the Hf site": {"solution energy, eV": {"against pure Hf": {"r²SCAN": 5.5, "PBEsol": 5.32, "RPBE": 5.08, "optB86b-vdW": 5.25}, "Hf-rich": {"r²SCAN": 5.5, "PBEsol": 5.32, "RPBE": 5.08, "optB86b-vdW": 5.25}, "B-rich": {"r²SCAN": 2.29, "PBEsol": 2.08, "RPBE": 2.14, "optB86b-vdW": 2.13}}, "agreement": "r²SCAN, PBEsol, RPBE and optB86b-vdW put its value against pure Hf from 5.08 to 5.50 eV, a spread of 8% of r²SCAN's value.", "in r²SCAN": {"guest's nearest atoms' distances, Å": {"B": [2.5, 2.5, 2.5, 2.5, 2.5, 2.5, 2.5, 2.5, 2.5, 2.5, 2.51, 2.51], "Hf": [3.13, 3.13, 3.13, 3.13, 3.13, 3.13]}, "guest's Bader charge, e": 0.08, "guest's Bader volume, Å³": 15.8, "guest's moment, μB": 0.0, "relaxation volume, Å³": -4.1, "those distances in the perfect crystal, Å": {"B": [2.51, 2.51, 2.51, 2.51, 2.51, 2.51, 2.51, 2.51, 2.51, 2.51, 2.51, 2.51], "Hf": [3.14, 3.14, 3.14, 3.14, 3.14, 3.14]}, "guest's distance from the site, Å": 0.0, "largest move of a host atom, Å": 0.03, "strain energy of the fixed cell, eV": 0.01, "atoms around the guest (x y z from it, Å)": "B -1.55 0.90 1.75; B 0.00 -1.79 1.75; B -1.55 0.90 -1.75; B 0.00 -1.79 -1.75; B 0.00 1.79 1.75; B 0.00 1.79 -1.75; B 1.55 -0.90 1.75; B 1.55 -0.90 -1.75; B -1.55 -0.90 1.75; B -1.55 -0.90 -1.75; B 1.56 0.90 1.75; B 1.56 0.90 -1.75; Hf -1.56 2.71 0.00; Hf 1.56 -2.71 0.00; Hf -3.13 0.00 0.00; Hf -1.56 -2.71 0.00; Hf 1.56 2.71 0.00; Hf 3.13 0.00 0.00"}}, "on the B site": {"solution energy, eV": {"against pure B": {"r²SCAN": 6.91, "PBEsol": 7.15, "RPBE": 6.58, "optB86b-vdW": 6.9}, "Hf-rich": {"r²SCAN": 5.3, "PBEsol": 5.53, "RPBE": 5.12, "optB86b-vdW": 5.34}, "B-rich": {"r²SCAN": 6.91, "PBEsol": 7.15, "RPBE": 6.58, "optB86b-vdW": 6.9}}, "agreement": "r²SCAN, PBEsol, RPBE and optB86b-vdW put its value against pure B from 6.58 to 7.15 eV, a spread of 8% of r²SCAN's value.", "in r²SCAN": {"guest's nearest atoms' distances, Å": {"B": [2.01, 2.02, 2.02], "Hf": [2.6, 2.6, 2.61, 2.61]}, "guest's Bader charge, e": -1.6, "guest's Bader volume, Å³": 17.3, "guest's moment, μB": 0.0, "relaxation volume, Å³": 19.1, "those distances in the perfect crystal, Å": {"B": [1.81, 1.81, 1.81]}, "guest's distance from the site, Å": 0.02, "largest move of a host atom, Å": 0.21, "strain energy of the fixed cell, eV": 0.16, "atoms around the guest (x y z from it, Å)": "B -1.74 -1.00 0.00; B 1.76 -0.99 0.00; B 0.01 2.02 0.00; Hf 0.01 -1.86 1.82; Hf 0.01 -1.86 -1.82; Hf -1.61 0.95 1.82; Hf -1.61 0.95 -1.82; Hf 1.63 0.95 1.81; Hf 1.63 0.95 -1.81; B -1.60 -2.74 0.00; B -3.18 -0.01 0.00; B 1.62 -2.74 0.00; B -1.57 2.78 0.00; B 3.20 -0.01 0.00; B 1.59 2.79 0.00; B 0.01 0.01 3.50; B 0.01 0.01 -3.50"}}, "added, as an interstitial": {"solution energy, eV": {"r²SCAN": 10.26, "PBEsol": 10.54, "RPBE": 9.73, "optB86b-vdW": 10.17}, "agreement": "r²SCAN, PBEsol, RPBE and optB86b-vdW put it from 9.73 to 10.54 eV, a spread of 8% of r²SCAN's value.", "in r²SCAN": {"form": "The guest is on a site of B, 0.06 Å from its centre. Empty or shared site: B (1.7 Å from the guest). An atom of B (2.0 Å from the guest) lies off the sites, 1.47 Å from an atom of B. An atom of B (2.0 Å from the guest) lies off the sites, 1.47 Å from an atom of B.", "guest's nearest atoms' distances, Å": {"B": [2.02, 2.02, 2.05, 2.05], "Hf": [2.61, 2.61]}, "guest's moment, μB": 0.0, "relaxation volume, Å³": 31.3, "atoms around the guest (x y z from it, Å)": "B -0.74 -1.88 0.00; B 0.74 -1.88 0.00; B -1.77 1.04 0.00; B 1.77 1.04 0.00; Hf 0.00 1.90 1.79; Hf 0.00 1.90 -1.79; Hf -1.70 -0.84 1.85; Hf -1.70 -0.84 -1.85; Hf 1.70 -0.84 -1.85; Hf 1.70 -0.84 1.85; B 1.62 2.79 0.00; B -1.62 2.80 0.00; B -3.24 0.08 0.00; B 3.24 0.08 0.00; B -1.92 -2.81 0.00; B 1.93 -2.81 0.00; B 0.00 0.06 3.50; B 0.00 0.06 -3.50", "strain energy of the fixed cell, eV": 0.42}}}, "compared": {"Hf-rich": {"lowest of these sites": {"r²SCAN": "B site", "PBEsol": "Hf site", "RPBE": "Hf site", "optB86b-vdW": "Hf site"}, "each route's highest saddle over the guest on its lowest site, eV": {"as an interstitial": {"r²SCAN": 8.58, "PBEsol": 8.57, "RPBE": 8.15, "optB86b-vdW": 8.37}, "by Hf vacancies": {"r²SCAN": 9.55, "PBEsol": 10.07, "RPBE": 8.87, "optB86b-vdW": 9.5}}, "lowest of these routes": {"r²SCAN": "as an interstitial", "PBEsol": "as an interstitial", "RPBE": "as an interstitial", "optB86b-vdW": "as an interstitial"}}, "B-rich": {"lowest of these sites": {"r²SCAN": "Hf site", "PBEsol": "Hf site", "RPBE": "Hf site", "optB86b-vdW": "Hf site"}, "each route's highest saddle over the guest on its lowest site, eV": {"as an interstitial": {"r²SCAN": 11.6, "PBEsol": 11.81, "RPBE": 11.08, "optB86b-vdW": 11.49}, "by Hf vacancies": {"r²SCAN": 6.15, "PBEsol": 6.83, "RPBE": 5.94, "optB86b-vdW": 6.38}}, "lowest of these routes": {"r²SCAN": "by Hf vacancies", "PBEsol": "by Hf vacancies", "RPBE": "by Hf vacancies", "optB86b-vdW": "by Hf vacancies"}}}, "notes_on_the_results": {"doubts": ["The route as an interstitial has doubts, which its own record lists.", "The route by Hf vacancies has doubts, which its own record lists."]}, "run_times": ["r²SCAN relaxation of the perfect supercell, in our DFT code (192 atoms): 156 s on 16 vCPUs (AMD EPYC).", "r²SCAN single points at the full cutoff, on the fine mesh with a search for lower electronic states, and on the coarse mesh, in our DFT code, 8 runs (192 to 193 atoms): 55 to 69 s each on one H100.", "single points in PBEsol, RPBE, optB86b-vdW, in our DFT code, 4 runs (192 to 193 atoms): 14 to 46 s each on one H100.", "relaxations of a reference crystal or molecule in each functional, in our DFT code, 8 runs (2 to 36 atoms): 12 to 83 s each on 8 vCPUs (AMD EPYC, AMD EPYC 9755).", "a search for single sites' forms with the learned potential PET-OMat-S 1.0, which only proposes structures, 2 runs (192 atoms): 90 to 94 s each on 4 vCPUs (Intel Xeon).", "r²SCAN relaxations of one site, in our DFT code, 2 runs (192 atoms): 543 to 684 s each on 8 vCPUs (AMD EPYC 9755).", "a search for forms and paths with the learned potential PET-OMat-S 1.0, which only proposes structures (193 atoms): 3,267 s on 8 vCPUs (AMD EPYC).", "a stretch of the search for the lowest path, which is many r²SCAN relaxations and elastic bands, in our DFT code, 2 runs (193 atoms): 1,298 to 2,149 s each on one H100.", "a search for forms and paths with the learned potential PET-MAD-S 1.6, which only proposes structures (193 atoms): 11,150 s on 8 vCPUs (AMD EPYC)."]}